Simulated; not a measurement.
{"formula": "Cs4PbBr6", "space_group": "R-3c", "property": "the electronic and static permittivities, Born charges and optical vibrations at Γ", "method": {"name": "the dielectric response, starting from the crystal as relaxed in r²SCANh", "program": "our DFT code", "run_in": "r²SCANh", "by_quantity": ["birefringence: r²SCANh, of the electrons alone, at long wavelengths; in size", "refractive index: r²SCANh, of the electrons alone, at long wavelengths"], "in_general": "Perturbation theory gives the electronic permittivity and, except in most magnets, the Born charges. Where it can't take the ground state's functional, another stands in. Harmonic vibrations give the ions' part. Against measurements, r²SCAN's electronic permittivity was typically 5% off (HSE06's 2%), at worst 31% high or 66% low, and the top frequency 3%. Across 120 crystals, r²SCAN's static permittivity was typically 4% off below 20, and 21% above. Our DFT code gives the electrons' response and force constants. A repeat uses VASP. Our own scripts take slopes where runs give only forces or Berry phases, impose symmetry and sum rules, find the modes, and apply Gonze and Lee's formulas.", "caveats": ["Our DFT code calculated the response to a field and the vibrations at Γ by perturbation theory in r²SCANh, for the relaxed crystal. The force constants come from a coarser k-mesh than usual, and are corrected by the change that r²SCAN shows between the two. The field's k-mesh was a little too coarse. So the response is corrected by two thirds of the change that r²SCAN shows from that mesh to a converged one, since HSE06's electronic permittivity changed by about that share in our tests.", "Those differ slightly, which adds to the error of any difference between the runs, and can by itself fail a check."]}, "values": {"electronic_permittivity": 2.87, "static_permittivity": 7.7, "refractive_index": 1.693, "birefringence": 0.011, "lowest_optical_vibration_at_Γ_in_cm⁻¹": 20, "highest_vibration_at_Γ_without_the_longitudinal_shift_in_cm⁻¹": 123, "highest_vibration_at_Γ_with_the_longitudinal_shift_in_cm⁻¹": 127}, "structure": {"cell": {"a": 13.827, "c": 17.42}, "sites": [["Cs", "6a", 0, 0, 0.25], ["Cs", "18e", 0.3756, 0, 0.25], ["Pb", "6b", 0, 0, 0], ["Br", "36f", 0.0285, 0.1918, 0.3988]], "relaxed_in": "r²SCANh", "starting_structure": "a measured one from the Crystallography Open Database"}, "notes_on_the_results": {"notes": ["Our DFT code calculated the response to a field and the vibrations at Γ by perturbation theory in r²SCANh, for the relaxed crystal. The force constants come from a coarser k-mesh than usual, and are corrected by the change that r²SCAN shows between the two. The field's k-mesh was a little too coarse. So the response is corrected by two thirds of the change that r²SCAN shows from that mesh to a converged one, since HSE06's electronic permittivity changed by about that share in our tests. Uncorrected, its mean is 2.85.", "Electronic permittivity ε∞, with the ions held: 2.85 in the plane of a and b and 2.89 along c, with a mean of 2.87. Well below the gap and above the vibrations, the mean gives a refractive index of 1.693, and the birefringence is 0.011, with the higher index for a field along c.", "Born charges in e, as means over directions: Cs1 +1.21 (principal values +0.95, +0.95 and +1.74), Cs2 +1.28 (principal values +1.08, +1.23 and +1.54), Pb +3.03, Br −1.35 (principal values −2.09, −1.00 and −0.95).", "Static permittivity, with the ions free and the cell held: 7.68 in the plane of a and b and 7.83 along c, with a mean of 7.73. Of the 4.86 that the ions add to the mean, 1.09 comes from the vibration at 84 cm⁻¹ (kinetic energy 57% Br, 25% Pb and 18% Cs), 1.08 from that at 88 cm⁻¹ (46% Pb and 46% Br) and 0.87 from that at 65 cm⁻¹ (62% Br and 30% Cs). The lowest vibration that adds 0.1 or more is at 38 cm⁻¹ (62% Cs and 29% Br), and adds 0.13. The polar vibrations' mean frequency, weighted by what each adds and taken over inverse squares, is 64 cm⁻¹.", "Optical vibrations at Γ, without the longitudinal shift, run from 20 to 123 cm⁻¹, and number 63. The lowest one's kinetic energy is 66% Cs and 34% Br, and the highest one's 100% Br. With the field that a long polar wave brings, the highest frequency in any direction is 127 cm⁻¹, and that vibration's kinetic energy is 59% Br, 25% Pb and 16% Cs."]}, "run_times": {"this_calculation": ["Our DFT code, r²SCANh DFPT Γ-point phonons with their ground state (22 atoms, 4 k-points): 6.2 min on 32 vCPUs (AMD EPYC).", "Our DFT code, r²SCAN DFPT Γ-point phonons with their ground state, 2 runs (22 atoms): 61 s (4 k-points) and 61 s (3×3×3 k-mesh) on 16 vCPUs (AMD EPYC).", "Our DFT code, r²SCANh single point (22 atoms, 4 k-points): 12 s on 16 vCPUs (AMD EPYC).", "Our DFT code, r²SCANh DFPT permittivity and Born charges with their ground state (22 atoms, 4 k-points): 2.3 min on 32 vCPUs (AMD EPYC).", "Our DFT code, r²SCAN DFPT permittivity and Born charges with their ground state (22 atoms, 4 k-points): 40 s on 16 vCPUs (AMD EPYC).", "Our DFT code, r²SCAN DFPT permittivity and Born charges with their ground state (22 atoms, 3×3×3 k-mesh, 3×3×3 k-mesh for the density and further k-points of its own for the field's response): 34 s on 16 vCPUs (Intel Xeon).", "Together these used 5.5 vCPU-hours."]}}